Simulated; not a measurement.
{"formula": "Tl2GeIBr3", "space_group": "I4mm", "property": "refractive index and optical absorption", "method": {"name": "r²SCAN+rVV10 by independent particles, moved to HSE06's gap, without excitons, local fields, phonons or spin–orbit coupling", "program": "dft", "known_error": "In our tests on 54 crystals with direct gaps over 1.2 eV, it missed the refractive index measured below the gap by 3% on average, while Abbe numbers were about a quarter too high, and absorption near the edge was often only half the measured."}, "notes": ["If p, d or f levels of Tl and I form a band edge, spin–orbit coupling mixes them, which can shrink the spread between polarisations.", "The onsets share the error of HSE06's gap. In our tests on 150 semiconductors to which it gave 1 to 4 eV, HSE06 missed the measured gap by 0.3 eV on average, and was up to about 1 eV too narrow in ionic ones.", "If this is a halide perovskite, its gap with the coupling is far too narrow: in our tests by 0.5 eV with germanium, and in static cubic cells by 1.1 to 2.1 with tin and 1.5 with lead.", "Coordinates of k are in the reciprocal axes of the conventional cell.", "The remaining notes are on the crystal's structure and ground state.", "Without spin–orbit coupling, the gap in r²SCAN+rVV10 of a halide of Tl or Pb is typically about 10% too narrow."], "caution": "Some of these results are doubtful; see the notes after them.", "values": {"refractive_index_at_long_wavelengths": 2.59, "electronic_permittivity": 6.72, "refractive_index_at_589_nm": 2.69, "refractive_index_at_589_nm_by_polarisation": {"across c": 2.68, "along c": 2.75}, "birefringence_at_long_wavelengths": 0.144, "birefringence_at_589_nm": 0.065, "abbe_number": null, "onset_of_direct_absorption_at_1_per_μm_eV": 1.46, "onset_above_band_gap_eV": 0.01, "onset_of_direct_absorption_at_10_per_μm_eV": 2.38, "direct_absorption_at_589_nm_per_μm": 9.1, "efficiency_of_an_ideal_solar_cell_0.5_μm_thick_by_direct_absorption_percent": 32.3}, "structure": {"cell": {"a": 5.364, "c": 16.951}, "sites": [["Tl", "2a", 0, 0, 0], ["Tl", "2a", 0, 0, 0.2738], ["Ge", "2a", 0, 0, 0.6224], ["I", "2a", 0, 0, 0.8052], ["Br", "2a", 0, 0, 0.4645], ["Br", "4b", 0, 0.5, 0.129]], "relaxed_in": "r²SCAN+rVV10", "starting_structure": "a calculated one from the Open Quantum Materials Database"}, "ground_state": {"method": "r²SCAN+rVV10", "program": "dft", "energy_above_hull_meV_per_atom": 45, "magnetic_order": "none"}, "notes_on_the_results": {"notes": ["Every transition is moved up by 0.35 eV, which makes the least direct gap 1.45 eV, as in HSE06. That is also its band gap.", "The transition across r²SCAN+rVV10's least direct gap, at the zone-boundary point k = (0.5, 0.5, 0), is allowed: its Kane energy 2|p|²/m is 4.78 eV, as a mean over polarisations (7.2 across c and 0.00 along c). Another strong transition lies only 0.09 eV higher, and isn't counted.", "Some polarisation reaches 1 per μm at 1.45 eV, and at 2.55 eV all of them do, a spread of 1.11 eV. By axis, it is first reached at 1.45 eV across c and 2.55 eV along c.", "Up to 8 eV, the mean ε₂, smoothed by 0.1 eV, has peaks of 2.8 at 1.7 eV, 4.7 at 3.1 eV, 6.7 at 3.9 eV and 9.3 at 4.9 eV.", "Light of 589 nm lies above the direct gap, so the index there is the real part of a complex one, which we haven't tested and which can change fast with the wavelength. The mean index rises by 0.0619 from 656 to 486 nm, for an Abbe number of 27.3, which doesn't count, since the crystal absorbs at or near those wavelengths.", "Sunlight (AM1.5G) offers 30.9 mA/cm² above the band gap of 1.45 eV, of which a film 500 nm thick on a mirror, with no reflection at its front, absorbs 30.5. With only the radiative loss of a perfect absorber with that gap, a film's efficiency would be 32.3%.", "Spin–orbit coupling, which is left out, narrows the least direct gap by 0.08 eV, and may move the onsets by as much."]}, "run_times": {"this_property": ["HSE06 single point with band energies (7 atoms, 75 k-points, bands at 2 k-points): 23 s on 16 vCPUs (Intel Xeon).", "r²SCAN+rVV10 single point with independent-particle optics (7 atoms, 64 k-points, 82 bands, k·p interpolation between the k-points): 73 s on 4 vCPUs (Intel Xeon).", "r²SCAN+rVV10 single point with independent-particle optics (7 atoms, 64 k-points, 1 k-point for the optics, 13 empty bands): 48 s on 4 vCPUs (Intel Xeon).", "Together these used 14 vCPU-minutes."]}}